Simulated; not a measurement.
{"formula": "Nb3Mn2Ga3", "space_group": "Immm", "property": "magnetocrystalline anisotropy and orbital moments", "method": {"name": "r²SCAN with spin–orbit coupling, in the projected form, by second variation, summed by tetrahedra", "program": "dft", "known_error": "On 20 ferromagnetic metals in our tests, given their measured structures and orders, it had the measured easy direction for 16 and the anisotropy constant within a factor of two for 10, but another order can reverse its sign. r²SCAN has no unique form for spins that can tilt. On 60 random magnets with small cells, in the DFT code but with smearing, older PAW data and coarser k-meshes, the spin–orbit part in its multicollinear form, which we trust less, differed from the projected form's by a median of 21%, and had the other sign for 6. In the projected form, second variation came within 10% of self-consistent runs for 56 of the 58 of those that had both."}, "notes": ["The anisotropy is for 0 K, and includes the dipolar energy. We haven't tested the orbital moments against measurements.", "An element's sites are numbered as they come in the structure.", "The remaining notes are on the crystal's structure and ground state.", "r²SCAN can give a metal moments that are too large, or that the real one lacks, and can choose the wrong order."], "structure": {"cell": {"a": 3.998, "b": 3.871, "c": 16.321}, "sites": [["Nb", "2a", 0, 0, 0], ["Nb", "4j", 0.5, 0, 0.3715], ["Mn", "4i", 0, 0, 0.2506], ["Ga", "2c", 0.5, 0.5, 0], ["Ga", "4j", 0.5, 0, 0.1341]], "relaxed_in": "r²SCAN", "starting_structure": "a calculated one from the Alexandria database"}, "values": {"anisotropy_constant_MJ_per_m3": 0.44, "anisotropy_energy_meV_per_magnetic_atom": 0.17, "easy_axis": "b", "hard_axis": "c", "direction_is_clear_of_the_k_point_error": true, "orbital_moments_μB": {"spins along b": {"Nb2": -0.011, "Mn": 0.013}, "spins along a": {"Nb2": -0.008, "Mn": 0.01}}}, "ground_state": {"method": "r²SCAN", "program": "dft", "energy_above_hull_meV_per_atom": 120, "magnetic_order": "antiferromagnetic"}, "notes_on_the_results": {"notes": ["In the calculated order, spins are parallel out to 8.00 Å, and opposed in all of the Mn–Mn pairs at 8.14 Å and in all at 8.18 Å. The real crystal's pattern can be another.", "Spin–orbit coupling is added to the collinear state by second variation. In r²SCAN the spin moments within atomic spheres are Nb2 ±0.41, Mn ±3.43 μB. The magnetic atoms are taken to be those of Mn.", "The easiest direction is b. Spins along a cost 0.174 meV per magnetic atom more, and along c, the hardest, 0.456. The barrier between the first two is K = 0.44 MJ/m³, to within about 0.04 from the k-points and how they are summed.", "In meV per magnetic atom, the energy along a less that along b is made of +0.181 from spin–orbit coupling in second variation with smearing, −0.005 from removing the smearing and −0.002 from the dipolar fields between the atoms (without a sample's shape). Half the change in each element's spin–orbit energy is Nb +0.156, Mn +0.028, Ga +0.006. That splits what two elements cause together equally between them, and would add up to the first part if second order were exact.", "Orbital moments are means over a site's atoms, projected on orthogonalised (Löwdin) atomic orbitals, in second variation, and positive where parallel to the atom's spin.", "The dipolar part is summed over the spin density of the run without spin–orbit coupling. It leaves out each atom's field on itself, taking an atom to be all the points that lie nearest to it.", "In its projected form, r²SCAN sees the spin density only along the direction that is being tested, so a tilt of the spins away from that direction has no exchange field.", "The finest k-mesh has 1,344 points. The directions' energies are summed on it by tetrahedra, which have no smearing but converge more slowly with the k-mesh. The density, the spin and orbital moments and the elements' shares have a Gaussian smearing of 0.1 eV. The PAW data and the cutoff, of 528 eV, are the defaults of the DFT code."]}, "run_times": {"this_property": ["r²SCAN single point (16 atoms, 168 k-points, spin-polarised): 27 s on 8 vCPUs (Intel Xeon).", "NumPy and SciPy, dipolar sum over the spin density: 8 s on 8 vCPUs (Intel Xeon).", "r²SCAN single point with force-theorem magnetic anisotropy, continued from the converged state (16 atoms, 168 k-points, 1,344-point k-mesh for the non-self-consistent bands, spin-polarised): 5.4 min on 8 vCPUs (Intel Xeon).", "Together these used 48 vCPU-minutes."]}}